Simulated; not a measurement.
{"property": "how strain changes a hop's barrier", "host": "zircon-type ZrSiO4", "formula": "ZrSiO4", "defect": "an interstitial Mo", "symbol": "Mo_i", "method": "Plane-wave PAW DFT, in a supercell of 180 sites with one k-point away from Γ, Gaussian smearing of 0.01 eV and no symmetry, at 0 K and without vibrations, dispersion or spin–orbit coupling. The starts are the lowest form and the highest saddle of the lowest path for long-range travel that a search with elastic bands had found in r²SCAN, without strain and with an older build. r²SCAN relaxed the atoms to 0.005 eV/Å without strain, and to 0.01 at each strain of the series. The saddle, to twice those forces, came from a minimum-mode search that tested its curvature and order once but not its ends, and was mostly followed by relaxations across that mode and our own Newton steps along it. HSE06 and PBEsol each moved the atoms again, without strain. Each method has its own lattice and elastic constants, and its cutoff's middle is 570 eV in r²SCAN, 510 eV in HSE06 and 510 eV in PBEsol. Each relaxed cell was searched for lower electronic states, with an open shell's net spin held. A strained one starts from the unstrained structure and magnetic order, so another form may come lower under strain. Dipoles come from the stress less the perfect supercell's, averaged over the defect's own symmetry. Charged formation energies have Kumagai and Oba's correction, with r²SCAN's static permittivity and its slope in the strain. Their dipoles take the band edge's own slope, in place of the program's estimated offset. A barrier is a plain difference of energies.", "known_error": "This kind missed its check against measurements. The main methods missed five measured migration volumes, all small, by 93% of their mean size on average. Only one was in a host with a gap, germanium, where r²SCAN has the right sign but over twice the size. No saddle's anisotropy was checked. A migration volume can depend on the supercell's size, mostly in oxides and Ge. In r²SCAN a larger supercell changed 13 of 77 migration volumes by over 10% and 0.5 Å³, with a median of 19% among those. Ten of them were among the 32 in oxides, and two among the five in Ge.", "definitions": "Strain and stress are positive in tension. The conventional cell's a lies along x and its b in the plane of x and y, and tensors are listed as xx, yy, zz, yz, xz and xy. The elastic dipole is minus the formation energy's slope in the strain, with the atoms' chemical potentials fixed. The relaxation volume is that energy's slope in the pressure, where 1 Å³ is 6.24 meV/GPa. It's the crystal's change of volume at a fixed number of sites. An atom's listed neighbours are only its nearest, and may leave out bonds that are over about a tenth longer. A charged defect's values depend on where its electrons go, and have the Fermi level tied to the valence band's top unless they name the conduction band. Where a strain splits either edge, dipoles and slopes take its mean. The barrier is the saddle's energy over the lowest form's, which needn't lie beside it, and leaves out the defect's formation. The migration dipole is the saddle's less the mean over the lowest form's orientations, and a positive migration volume means that pressure raises the barrier. Under biaxial strain the crystal is a film on the named plane with a free face, and under uniaxial stress a bar along the named direction with free sides, both by linear elasticity. Slopes are for the printed orientation under each equivalent plane or direction. The series takes at each sign the one that lowers the energy most, as if the defect could turn, and does so for the form and the saddle separately, so it gives the easiest copy of this hop, which needn't be enough for long-range travel. The barrier's slopes hold only while a strain splits the lowest form's orientations by less than kT.", "notes": ["This charge needn't be the stable one at a given Fermi level.", "Without strain, one such path runs only along one line, or any equivalent one, and the search found none as low that spreads further.", "All the methods share a supercell and k-point that needn't have the host's symmetry. Where an unpaired electron has nearly equal orbitals to choose from, that can pick one or turn the dipole."], "host_crystal": {"space_group": "I4_1/amd", "a_b_c_Å": {"r²SCAN": [6.623, 6.623, 5.988], "HSE06": [6.616, 6.616, 5.966], "PBEsol": [6.616, 6.616, 5.976]}, "volume_per_atom_Å3": {"r²SCAN": 10.94, "HSE06": 10.88, "PBEsol": 10.9}, "bulk_modulus_GPa": {"r²SCAN": 223, "HSE06": 223, "PBEsol": 217}, "elastic_constants_in_r²SCAN_GPa": {"C11": 417, "C12": 66, "C13": 154, "C33": 480, "C44": 110, "C66": 49}, "band_gap_eV": {"r²SCAN": 5.24, "HSE06": 6.49, "PBEsol": 4.7}, "gap_under_pressure_meV_per_GPa": {"r²SCAN": 27.6, "HSE06": 27.5, "PBEsol": 25.8}}, "lowest_form": {"charge": 2, "net_spin_μB": 2, "structure_in_r²SCAN": {"point_group_within_0.04_Å": "2", "in_words": "One Mo lies between the sites, with 6 O at 2.08 to 2.14 Å, 2 Si at 2.61 Å and 2 Zr at 2.72 to 2.73 Å. The host's other largest moves are O by 0.38 Å, O by 0.38 Å, O by 0.32 Å and O by 0.32 Å. The largest moments, in μB, are 1.53 on Mo.", "nearest_atoms_Å": ["Mo 0.00 0.00 0.00", "O -2.03 0.35 0.27", "O 2.03 0.35 -0.27", "O -0.43 1.44 -1.52", "O -0.43 -1.73 -1.19", "O 0.42 1.44 1.52", "O 0.42 -1.73 1.19", "Si 1.87 1.67 0.74", "Si -1.87 1.66 -0.73", "Zr 1.80 -1.88 -0.79", "Zr -1.81 -1.88 0.80"]}, "Bader_charges_and_volumes_in_r²SCAN": "Mo +1.50 e and 11.7 Å³; the perfect host's O -1.52 e and 13.3 Å³; the perfect host's Si +3.32 e and 2.8 Å³; the perfect host's Zr +2.77 e and 9.6 Å³", "elastic_dipole_eV": {"r²SCAN": [25.7, 13.7, 12.5, 0.0, 2.3, 0.0], "HSE06": [25.0, 12.7, 12.9, 0.0, 2.3, 0.0], "PBEsol": [22.9, 11.3, 12.5, 0.0, 2.5, 0.0]}, "relaxation_volume_Å3": {"r²SCAN": 13.1, "HSE06": 12.7, "PBEsol": 11.9}, "relaxation_volume_with_the_Fermi_level_at_the_conduction_band_Å3": {"r²SCAN": 21.9, "HSE06": 21.5, "PBEsol": 20.2}}, "saddle": {"charge": 2, "net_spin_μB": 2, "structure_in_r²SCAN": {"point_group_within_0.04_Å": "1", "in_words": "One Mo lies between the sites, with 5 O at 2.03 to 2.22 Å, 1 Zr at 2.61 Å, 1 Si at 2.63 Å, 1 Si at 2.87 Å and 1 Zr at 2.90 Å. The host's other largest moves are O by 0.37 Å and Zr by 0.34 Å. The largest moments, in μB, are 1.55 on Mo.", "nearest_atoms_Å": ["Mo 0.00 0.00 0.00", "O -0.63 1.91 -0.28", "O 1.82 -0.64 0.64", "O -0.46 -1.90 -0.79", "O -1.70 -0.52 1.13", "O 1.50 0.39 -1.59", "Zr 1.88 1.81 0.21", "Si -1.81 -1.90 0.19", "Si -1.88 1.70 -1.34", "Zr 1.75 -1.88 -1.34"]}, "Bader_charges_and_volumes_in_r²SCAN": "Mo +1.50 e and 12.2 Å³", "elastic_dipole_eV": {"r²SCAN": [24.7, 26.5, 9.7, -2.5, 2.2, -2.6], "HSE06": [24.0, 26.1, 10.0, -2.6, 2.4, -2.5], "PBEsol": [21.0, 23.3, 9.5, -2.6, 2.5, -1.6]}, "relaxation_volume_Å3": {"r²SCAN": 16.0, "HSE06": 15.8, "PBEsol": 14.4}, "relaxation_volume_with_the_Fermi_level_at_the_conduction_band_Å3": {"r²SCAN": 24.8, "HSE06": 24.6, "PBEsol": 22.7}}, "hop": {"largest_moves_between_its_ends": "Mo by (0.2, 0.1, 0.8) Å", "barrier_eV": {"r²SCAN": 1.08, "HSE06": 1.09, "PBEsol": 1.03}, "migration_dipole_eV": {"r²SCAN": [5.0, 6.8, -2.8, -2.5, 2.2, -2.6], "HSE06": [5.2, 7.2, -2.9, -2.6, 2.4, -2.5], "PBEsol": [3.9, 6.2, -3.0, -2.6, 2.5, -1.6]}, "migration_volume_Å3": {"r²SCAN": 2.9, "HSE06": 3.1, "PBEsol": 2.4}, "slopes_of_the_barrier": {"meV_per_%_of_biaxial_strain": {"(0 0 1)": {"r²SCAN": -136, "HSE06": -143, "PBEsol": -120}}, "meV_per_%_of_strain_under_uniaxial_stress": {"[1 0 0]": {"r²SCAN": -56, "HSE06": -58, "PBEsol": -45}, "[0 1 0]": {"r²SCAN": -74, "HSE06": -79, "PBEsol": -69}}}, "classical_rates_with_an_assumed_prefactor_of_1e13_per_s": {"at_400_°C": {"log10_of_hops_per_s": {"r²SCAN": 4.9, "HSE06": 4.8, "PBEsol": 5.3}, "factor_at_1_GPa_of_pressure": {"r²SCAN": 0.73, "HSE06": 0.71, "PBEsol": 0.77}, "range_of_the_methods_in_decades": 0.4}}}, "agreement_of_the_methods": "Each of the defect's volumes and slopes has 3 methods. Of the 8 that aren't close to zero, they agree on every sign, and their range is a median 11% of the largest size.", "series_in_r²SCAN": {"hydrostatic_pressure": {"volume_change_%": [-1.5, 0.0, 1.5], "pressure_GPa": [3.48, 0.0, -3.21], "lowest_form": {"mean_distance_from_Mo_to_its_6_nearest_O_Å": [2.115, 2.119, 2.124]}, "saddle": {"mean_distance_from_Mo_to_its_5_nearest_O_Å": [2.097, 2.1, 2.102]}, "barrier_eV": [1.143, 1.085, 1.021]}, "biaxial_strain_on_(0 0 1)": {"strain_%": [-2.0, -1.0, 0.0, 1.0, 2.0], "stress_GPa": [-8.51, -4.05, 0.0, 3.64, 6.89], "volume_change_per_unit_strain": 1.36, "lowest_form": {"mean_distance_from_Mo_to_its_6_nearest_O_Å": [2.107, 2.113, 2.119, 2.126, 2.133]}, "saddle": {"mean_distance_from_Mo_to_its_5_nearest_O_Å": [2.096, 2.098, 2.1, 2.102, 2.106]}, "barrier_eV": [1.345, 1.218, 1.085, 0.946, 0.804]}, "uniaxial_stress_along_[1 0 0]_unless_another_is_named": {"strain_%": [-1.0, 0.0, 1.0], "stress_GPa": [-3.81, 0.0, 3.53], "volume_change_per_unit_strain": 0.65, "lowest_form": {"direction": ["[0 1 0]", null, "[1 0 0]"], "mean_distance_from_Mo_to_its_6_nearest_O_Å": [2.116, 2.119, 2.123]}, "saddle": {"direction": ["[1 0 0]", null, "[0 1 0]"], "mean_distance_from_Mo_to_its_5_nearest_O_Å": [2.1, 2.1, 2.101]}, "barrier_eV": [1.198, 1.085, 1.065]}}, "run_times": ["r²SCAN relaxation and search for lower states of the perfect supercell, in the DFT code (180 atoms): 416 s on 8 vCPUs (AMD EPYC).", "r²SCAN relaxation and search for lower states, in the DFT code (181 atoms): 507 s on 8 vCPUs (AMD EPYC 9755).", "r²SCAN relaxations and searches for lower states under strain of the perfect supercell, in the DFT code, 4 runs (180 atoms): 612 to 976 s each on 8 vCPUs (AMD EPYC).", "r²SCAN relaxations and searches for lower states under strain, in the DFT code (181 atoms): 3,880 s on 8 vCPUs (Intel Xeon 6975P-C).", "r²SCAN saddle search and search for lower states, in the DFT code (181 atoms): 2,928 s on 8 vCPUs (AMD EPYC 9755).", "r²SCAN saddle searches and searches for lower states under strain, in the DFT code (181 atoms): 7,929 s on 8 vCPUs (AMD EPYC 9755).", "HSE06 relaxation and search for lower states of the perfect supercell, in the DFT code (180 atoms): 40 s on one H100.", "HSE06 relaxation and search for lower states, in the DFT code (181 atoms): 45 s on one H100.", "HSE06 saddle search and search for lower states, in the DFT code (181 atoms): 223 s on one H100.", "PBEsol relaxation and search for lower states of the perfect supercell, in the DFT code (180 atoms): 130 s on 8 vCPUs (AMD EPYC).", "PBEsol relaxation and search for lower states, in the DFT code (181 atoms): 266 s on 8 vCPUs (AMD EPYC 9755).", "PBEsol saddle search and search for lower states, in the DFT code (181 atoms): 488 s on 8 vCPUs (AMD EPYC 9755)."]}